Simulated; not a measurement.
{"formula": "CuMnTaO6", "space_group": "P4_2nm", "property": "electric field gradients and quadrupole couplings", "method": {"name": "r²SCAN+U (U = 3 eV on Cu and 1.7 eV on Mn)", "program": "dft", "known_error": "In our tests on 74 crystals, none a known magnet or with a U, 83 quadrupole couplings lay typically 10% from the measured ones, but small ones can be far off, and in four salts with nearly degenerate d orbitals Fe's Mössbauer splittings were mostly 1.6 to 3 times too large."}, "notes": ["The gradients are for atoms at rest. Vzz is the tensor's principal value of largest size. A coupling is the size of eQVzz/h, for the isotope's tabulated quadrupole moment Q (Stone, IAEA, INDC(NDS)-0833, 2021). A site's number counts its element's sites in the structure's order.", "Spin–orbit coupling is left out, which can move the gradients at and beside Ta. In our tests it moved some heavy elements' by next to nothing, and Bi's in Bi₂Se₃ by over half.", "The remaining notes are on the crystal's structure and ground state.", "In our tests on ten oxides and oxychlorides of divalent Cu, the gap in r²SCAN with a U missed measured ones by 0.4 eV on average, and was from 1.0 too narrow to 0.4 too wide.", "r²SCAN+U can choose the wrong magnetic order, or give one to a crystal that really has none.", "Where Cu is beyond divalent, the gap and the moments can be false: r²SCAN with a U gave both to LaCuO₃, whose films are paramagnetic metals (Wang et al., arXiv:2504.07369, 2025)."], "caution": "Some of these results are doubtful; see the notes after them.", "structure": {"cell": {"a": 4.557, "c": 8.896}, "sites": [["Cu", "2a", 0, 0, 0], ["Mn", "2a", 0, 0, 0.3327], ["Ta", "2a", 0, 0, 0.6685], ["O", "4c", 0.1926, 0.1926, 0.4956], ["O", "4c", 0.1906, 0.1906, 0.1726], ["O", "4c", 0.206, 0.206, 0.8297]], "relaxed_in": "r²SCAN+U (U = 3 eV on Cu and 1.7 eV on Mn)", "starting_structure": "a calculated one from the Alexandria database"}, "values": {"sites": {"Cu": {"Vzz_1e21_V_per_m2": 0.75, "asymmetry": 1.0, "isotope": "63Cu", "quadrupole_coupling_size_MHz": 3.98, "highest_NQR_line_MHz": 2.3}, "Mn": {"Vzz_1e21_V_per_m2": 0.75, "asymmetry": 0.64, "isotope": "55Mn", "quadrupole_coupling_size_MHz": 5.99, "highest_NQR_line_MHz": 1.68}, "Ta": {"Vzz_1e21_V_per_m2": -15.1, "asymmetry": 0.33, "isotope": "181Ta", "quadrupole_coupling_size_MHz": 1161, "highest_NQR_line_MHz": 246}, "O1": {"Vzz_1e21_V_per_m2": 9.13, "asymmetry": 0.68, "isotope": "17O", "quadrupole_coupling_size_MHz": 5.65, "highest_NQR_line_MHz": 1.58}, "O2": {"Vzz_1e21_V_per_m2": -9.02, "asymmetry": 0.28, "isotope": "17O", "quadrupole_coupling_size_MHz": 5.58, "highest_NQR_line_MHz": 1.65}, "O3": {"Vzz_1e21_V_per_m2": 8.83, "asymmetry": 0.76, "isotope": "17O", "quadrupole_coupling_size_MHz": 5.47, "highest_NQR_line_MHz": 1.5}}}, "ground_state": {"method": "r²SCAN+U", "program": "dft", "energy_above_hull_meV_per_atom": 85, "magnetic_order": "antiferromagnetic"}, "notes_on_the_results": {"notes": ["By Löwdin's projections, Cu's d orbitals hold 9.01 electrons, and dxy + dx²−y² − (dxz + dyz)/2 − dz² is +0.03, with z along the axis of Vzz. These counts move charge from anions to cations, so they compare only between sites with like neighbours, and to about 0.03 electron. A positive imbalance makes Vzz more positive, but uneven p orbitals, which aren't counted, often outweigh it.", "The gradients are those of the magnetic state, whose order, uneven filling of the orbitals or slight distortion can give a site a gradient or an asymmetry that the structure's symmetry forbids. Where it makes a site's atoms differ, the largest is given. Vzz runs from +8.65 to +9.13 at O1 and from +8.21 to +8.83 at O3. An NQR line leaves out the hyperfine field of that order, which would split it.", "Where the asymmetry is near 1, Vzz's sign and axis say little.", "The remaining notes are on the crystal's structure and ground state.", "In its magnetic order, a distortion shifts atoms by up to 0.01 Å, which is averaged out in the structure that is given."]}, "run_times": {"this_property": ["r²SCAN+U single point with electric field gradients (36 atoms, 256 k-points, spin-polarised): 3.6 min on 16 vCPUs (Intel Xeon).", "r²SCAN+U single point (36 atoms, 256 k-points, spin-polarised): 2.3 min on 16 vCPUs (AMD EPYC).", "Together these used 94 vCPU-minutes."]}}